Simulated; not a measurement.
{"formula": "NbFeRhPt", "space_group": "Pmmm", "property": "magnetic moments under pressure", "method": {"name": "r²SCAN, from cells of slightly less and more volume with the shape and atoms relaxed, at 0 K", "program": "dft", "known_error": "In our tests of r²SCAN on three strongly magnetic metals, the net moment's fall with pressure was within 12% of the measured one in two of them, but three times too small in YFe₂, and in 29 crystals whose d ln m/d ln V was 1 or more, another meta-GGA found no magnetic order in half, and typically differed by a factor of two in the rest."}, "notes": ["The values leave out spin–orbit coupling.", "The remaining notes are on the crystal's structure and ground state.", "r²SCAN puts the magnetic metals Cr, Fe and Co too low in energy beside many of their compounds, so one that has been made can seem unstable, most of all where that element is among its competing phases.", "r²SCAN can give a metal moments that are too large, or that the real one lacks, and can choose the wrong order."], "structure": {"cell": {"a": 3.825, "b": 3.836, "c": 3.955}, "sites": [["Nb", "1a", 0, 0, 0], ["Fe", "1d", 0.5, 0, 0.5], ["Rh", "1f", 0.5, 0.5, 0], ["Pt", "1g", 0, 0.5, 0.5]], "relaxed_in": "r²SCAN", "starting_structure": "a calculated one from the Alexandria database"}, "values": {"log_moment_slope_with_log_volume": 1.23, "hydrostatic_bulk_modulus_GPa": 230}, "ground_state": {"method": "r²SCAN", "program": "dft", "energy_above_hull_meV_per_atom": 27, "magnetic_order": "ferrimagnetic"}, "notes_on_the_results": {"notes": ["With 2% less and more volume (steps of 0.02 in ln V), and the shape and atoms relaxed, in the same magnetic order, the pressure changes by +4.84 and −4.38 GPa, which is a bulk modulus of 230 GPa. Each 1% of volume changes a by 0.37%, b by 0.28% and c by 0.35%.", "The integral of the spin density's size, which is 1.01 μB per atom, changes by −2.44% when squeezed and by +2.47% when stretched, so d ln m/d ln V is 1.23. The net moment changes by −0.009 and +0.011 μB per formula unit."]}, "run_times": {"this_property": ["r²SCAN relaxation in a fixed cell, 6 runs (4 atoms, 3,456 k-points, spin-polarised, 1 step): 8 to 37 s each on 16 vCPUs, summing to 1.9 min."]}}